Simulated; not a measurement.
{"series": "Core levels after a step on bare Ir(111): MoO₂Cl₂ dissociates at its bond to L", "what_changes": "which ligand L reacts", "about": "These values are gathered from the members' own records, and the series may have further members that aren't given here. A pair of members is compared in the methods that have both. The methods disagree on it if two put it in opposite orders, each by more than any stated margin, and it's otherwise too close to tell if one is within that margin. Signs are counted likewise. A percentage is null where the mean size is within the margin. Agreement between methods doesn't show that they're right.", "quantities": [{"quantity": "Mo 3d5/2 binding energy from the Fermi level, in eV", "methods_and_checks": ["Plane-wave PAW DFT in VASP 6.6.1, as the difference of total energies with and without a core hole, corrected on a surface for the hole's periodic images. Each functional takes the same structure, which r²SCAN+rVV10 in our DFT code relaxed, mostly from a learned potential's proposal. Each element's binding energies are tied to one measured line, so the functionals' agreement on their size shows little, and it's their changes between members that test them. The runs have a frozen core, and on our test molecules r²SCAN's 2p shifts of Al, Si, P and S were on average 6 to 7% larger than all-electron PySCF's, by up to 0.6 eV, and some metals' were off by as large a share or more. A small shift whose initial- and final-state parts nearly cancel can be off by a larger one. A member with unlike atoms of an element gives the sort that its note names. Unless the quantity names an element, that atom can be of another element from one member to the next, as the one that binds comes first. Outside metals each face has its own zero, its vacuum level, so a change of binding energy between faces includes that of their potentials, and spectra wouldn't show it as it stands. Members can differ in their site and coverage, and their own records have the known errors."], "members": [{"member": "Cl", "note": "3d5/2 of Mo in ClMoO2, bonded to 2 O and Cl, and to Ir of the surface; its sort is unchecked against measurements", "r²SCAN": 229.67, "RPBE": 229.48, "PBEsol": 229.45}, {"member": "O", "note": "3d5/2 of Mo in Cl2MoO, bonded to O and 2 Cl, and to 2 Ir of the surface; its sort is unchecked against measurements", "r²SCAN": 229.36, "RPBE": 229.2, "PBEsol": 229.19}], "agreement": {"margin": 0.1, "all methods": {"on_each_member's_sign": {"agree": 2, "disagree": 0}, "on_each_pair's_order": {"agree": 1, "disagree": 0}}, "RPBE against r²SCAN": {"on_each_member's_sign": {"agree": 2, "disagree": 0}, "on_each_pair's_order": {"agree": 1, "disagree": 0}, "mean_difference": -0.175, "mean_absolute_difference_as_percent_of_the_mean_size": 0.1, "mean_absolute_difference_in_changes_between_members_as_percent_of_their_mean_size": 9.7}, "PBEsol against r²SCAN": {"on_each_member's_sign": {"agree": 2, "disagree": 0}, "on_each_pair's_order": {"agree": 1, "disagree": 0}, "mean_difference": -0.195, "mean_absolute_difference_as_percent_of_the_mean_size": 0.1, "mean_absolute_difference_in_changes_between_members_as_percent_of_their_mean_size": 16.1}}}, {"quantity": "Cl 2p3/2 binding energy from the Fermi level, in eV", "methods_and_checks": ["Plane-wave PAW DFT in VASP 6.6.1, as the difference of total energies with and without a core hole, corrected on a surface for the hole's periodic images. Each functional takes the same structure, which r²SCAN+rVV10 in our DFT code relaxed, mostly from a learned potential's proposal. Each element's binding energies are tied to one measured line, so the functionals' agreement on their size shows little, and it's their changes between members that test them. The runs have a frozen core, and on our test molecules r²SCAN's 2p shifts of Al, Si, P and S were on average 6 to 7% larger than all-electron PySCF's, by up to 0.6 eV, and some metals' were off by as large a share or more. A small shift whose initial- and final-state parts nearly cancel can be off by a larger one. A member with unlike atoms of an element gives the sort that its note names. Unless the quantity names an element, that atom can be of another element from one member to the next, as the one that binds comes first. Outside metals each face has its own zero, its vacuum level, so a change of binding energy between faces includes that of their potentials, and spectra wouldn't show it as it stands. Members can differ in their site and coverage, and their own records have the known errors."], "members": [{"member": "Cl", "note": "2p3/2 of Cl, bonded to 3 Ir of the surface; its sort is unchecked against measurements", "r²SCAN": 198.71, "RPBE": 198.8, "PBEsol": 198.86}, {"member": "O", "note": "2p3/2 of Cl in Cl2MoO, bonded to Mo, and to Ir of the surface; its sort is unchecked against measurements", "r²SCAN": 198.64, "RPBE": 198.68, "PBEsol": 198.71}], "agreement": {"margin": 0.1, "all methods": {"on_each_member's_sign": {"agree": 2, "disagree": 0}, "on_each_pair's_order": {"agree": 0, "disagree": 0, "too_close_to_tell": 1}}, "RPBE against r²SCAN": {"on_each_member's_sign": {"agree": 2, "disagree": 0}, "on_each_pair's_order": {"agree": 0, "disagree": 0, "too_close_to_tell": 1}, "mean_difference": 0.065, "mean_absolute_difference_as_percent_of_the_mean_size": 0.0, "mean_absolute_difference_in_changes_between_members_as_percent_of_their_mean_size": null}, "PBEsol against r²SCAN": {"on_each_member's_sign": {"agree": 2, "disagree": 0}, "on_each_pair's_order": {"agree": 0, "disagree": 0, "too_close_to_tell": 1}, "mean_difference": 0.11, "mean_absolute_difference_as_percent_of_the_mean_size": 0.1, "mean_absolute_difference_in_changes_between_members_as_percent_of_their_mean_size": null}}}, {"quantity": "O 1s binding energy from the Fermi level, in eV", "methods_and_checks": ["Plane-wave PAW DFT in VASP 6.6.1, as the difference of total energies with and without a core hole, corrected on a surface for the hole's periodic images. Each functional takes the same structure, which r²SCAN+rVV10 in our DFT code relaxed, mostly from a learned potential's proposal. Each element's binding energies are tied to one measured line, so the functionals' agreement on their size shows little, and it's their changes between members that test them. The runs have a frozen core, and on our test molecules r²SCAN's 2p shifts of Al, Si, P and S were on average 6 to 7% larger than all-electron PySCF's, by up to 0.6 eV, and some metals' were off by as large a share or more. A small shift whose initial- and final-state parts nearly cancel can be off by a larger one. A member with unlike atoms of an element gives the sort that its note names. Unless the quantity names an element, that atom can be of another element from one member to the next, as the one that binds comes first. Outside metals each face has its own zero, its vacuum level, so a change of binding energy between faces includes that of their potentials, and spectra wouldn't show it as it stands. Members can differ in their site and coverage, and their own records have the known errors."], "members": [{"member": "Cl", "note": "1s of O in ClMoO2, bonded to Mo, and to Ir of the surface; its sort is unchecked against measurements", "r²SCAN": 530.07, "RPBE": 530.12, "PBEsol": 530.3}, {"member": "O", "note": "1s of O, bonded to 3 Ir of the surface; its sort is unchecked against measurements", "r²SCAN": 530.1, "RPBE": 530.25, "PBEsol": 530.47}], "agreement": {"margin": 0.1, "all methods": {"on_each_member's_sign": {"agree": 2, "disagree": 0}, "on_each_pair's_order": {"agree": 0, "disagree": 0, "too_close_to_tell": 1}}, "RPBE against r²SCAN": {"on_each_member's_sign": {"agree": 2, "disagree": 0}, "on_each_pair's_order": {"agree": 0, "disagree": 0, "too_close_to_tell": 1}, "mean_difference": 0.1, "mean_absolute_difference_as_percent_of_the_mean_size": 0.0, "mean_absolute_difference_in_changes_between_members_as_percent_of_their_mean_size": null}, "PBEsol against r²SCAN": {"on_each_member's_sign": {"agree": 2, "disagree": 0}, "on_each_pair's_order": {"agree": 0, "disagree": 0, "too_close_to_tell": 1}, "mean_difference": 0.3, "mean_absolute_difference_as_percent_of_the_mean_size": 0.1, "mean_absolute_difference_in_changes_between_members_as_percent_of_their_mean_size": null}}}, {"quantity": "shift from the substrate's own line, of a surface atom that the species has changed, in eV", "methods_and_checks": ["Plane-wave PAW DFT in VASP 6.6.1, as the difference of total energies with and without a core hole, corrected on a surface for the hole's periodic images. Each functional takes the same structure, which r²SCAN+rVV10 in our DFT code relaxed, mostly from a learned potential's proposal. Each element's binding energies are tied to one measured line, so the functionals' agreement on their size shows little, and it's their changes between members that test them. The runs have a frozen core, and on our test molecules r²SCAN's 2p shifts of Al, Si, P and S were on average 6 to 7% larger than all-electron PySCF's, by up to 0.6 eV, and some metals' were off by as large a share or more. A small shift whose initial- and final-state parts nearly cancel can be off by a larger one. A member with unlike atoms of an element gives the sort that its note names. Unless the quantity names an element, that atom can be of another element from one member to the next, as the one that binds comes first. Outside metals each face has its own zero, its vacuum level, so a change of binding energy between faces includes that of their potentials, and spectra wouldn't show it as it stands. Members can differ in their site and coverage, and their own records have the known errors."], "members": [{"member": "Cl", "note": "4f7/2 of surface Ir bonded to 9 Ir, and to O of the species; its sort is unchecked against measurements", "r²SCAN": -0.14, "RPBE": -0.14, "PBEsol": -0.13}, {"member": "O", "note": "4f7/2 of surface Ir bonded to 9 Ir, and to O of the species; its sort is unchecked against measurements", "r²SCAN": -0.23, "RPBE": -0.23, "PBEsol": -0.21}], "agreement": {"margin": 0.1, "all methods": {"on_each_member's_sign": {"agree": 2, "disagree": 0}, "on_each_pair's_order": {"agree": 0, "disagree": 0, "too_close_to_tell": 1}}, "RPBE against r²SCAN": {"on_each_member's_sign": {"agree": 2, "disagree": 0}, "on_each_pair's_order": {"agree": 0, "disagree": 0, "too_close_to_tell": 1}, "mean_difference": 0.0, "mean_absolute_difference_as_percent_of_the_mean_size": 0.0, "mean_absolute_difference_in_changes_between_members_as_percent_of_their_mean_size": null}, "PBEsol against r²SCAN": {"on_each_member's_sign": {"agree": 2, "disagree": 0}, "on_each_pair's_order": {"agree": 0, "disagree": 0, "too_close_to_tell": 1}, "mean_difference": 0.015, "mean_absolute_difference_as_percent_of_the_mean_size": 8.1, "mean_absolute_difference_in_changes_between_members_as_percent_of_their_mean_size": null}}}]}